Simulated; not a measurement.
{"series": "The ions of ZrClₙI, in the gas", "what_changes": "the number of Cl ligands, n", "about": "These values are gathered from the members' own records, and the series may have further members that aren't given here. A pair of members is compared in the methods that have both. The methods disagree on it if two put it in opposite orders, each by more than any stated margin, and it's otherwise too close to tell if one is within that margin. Signs are counted likewise. A percentage is null where the mean size is within the margin. Agreement between methods doesn't show that they're right.", "quantities": [{"quantity": "the vertical ionisation energy, in eV", "methods_and_checks": ["Single points in PySCF, in a triple-zeta basis with diffuse functions (quadruple zeta for CCSD(T)), on ωB97X-D3(BJ) structures, with a shared spin–orbit shift and, unless the value is vertical, zero-point energy. A member may never have been made. The check that follows covers only the members that are marked as within it. On 24 measured vertical ionisation energies of transition metals' compounds (d⁰ and d¹⁰ halides and oxides, metallocenes and two carbonyls), ωB97M-V is off by a mean of 0.22 eV (2.3%), which passes the limit of 5% that was set beforehand, as do its trends."], "members": [{"member": "ZrI", "note": "It's within the check. The doublet of ZrI lies too close to its quartet to be sure of its spin.", "ωB97M-V": 6.49, "PBE0-D3(BJ)": 6.55, "r²SCAN-D4": 6.58, "B2GP-PLYP-D3(BJ)": 6.39, "CCSD(T)": 6.41}, {"member": "ZrClI", "note": "It's within the check. The lowest state of ZrClI⁺ at the neutral's structure differs from the neutral's by more than one electron's orbital, so a spectrum's first strong band may be another's.", "ωB97M-V": 7.34, "PBE0-D3(BJ)": 7.4, "r²SCAN-D4": 7.43, "B2GP-PLYP-D3(BJ)": 7.36, "CCSD(T)": 7.43}, {"member": "ZrCl2I", "note": "It's within the check.", "ωB97M-V": 7.92, "PBE0-D3(BJ)": 7.83, "r²SCAN-D4": 7.77, "B2GP-PLYP-D3(BJ)": 7.77, "CCSD(T)": 7.82}, {"member": "ZrCl3I", "note": "It's within the check.", "ωB97M-V": 10.14, "PBE0-D3(BJ)": 10.1, "r²SCAN-D4": 10.0, "B2GP-PLYP-D3(BJ)": 10.16, "CCSD(T)": 10.22}], "agreement": {"margin": 0.05, "all methods": {"on_each_member's_sign": {"agree": 4, "disagree": 0}, "on_each_pair's_order": {"agree": 6, "disagree": 0}}, "PBE0-D3(BJ) against ωB97M-V": {"on_each_member's_sign": {"agree": 4, "disagree": 0}, "on_each_pair's_order": {"agree": 6, "disagree": 0}, "mean_difference": -0.0025, "mean_absolute_difference_as_percent_of_the_mean_size": 0.8, "mean_absolute_difference_in_changes_between_members_as_percent_of_their_mean_size": 4.8}, "r²SCAN-D4 against ωB97M-V": {"on_each_member's_sign": {"agree": 4, "disagree": 0}, "on_each_pair's_order": {"agree": 6, "disagree": 0}, "mean_difference": -0.0275, "mean_absolute_difference_as_percent_of_the_mean_size": 1.5, "mean_absolute_difference_in_changes_between_members_as_percent_of_their_mean_size": 8.2}, "B2GP-PLYP-D3(BJ) against ωB97M-V": {"on_each_member's_sign": {"agree": 4, "disagree": 0}, "on_each_pair's_order": {"agree": 6, "disagree": 0}, "mean_difference": -0.0525, "mean_absolute_difference_as_percent_of_the_mean_size": 0.9, "mean_absolute_difference_in_changes_between_members_as_percent_of_their_mean_size": 5.5}, "CCSD(T) against ωB97M-V": {"on_each_member's_sign": {"agree": 4, "disagree": 0}, "on_each_pair's_order": {"agree": 6, "disagree": 0}, "mean_difference": -0.0025, "mean_absolute_difference_as_percent_of_the_mean_size": 1.1, "mean_absolute_difference_in_changes_between_members_as_percent_of_their_mean_size": 6.3}}}, {"quantity": "the adiabatic ionisation energy, in eV", "methods_and_checks": ["Single points in PySCF, in a triple-zeta basis with diffuse functions (quadruple zeta for CCSD(T)), on ωB97X-D3(BJ) structures, with a shared spin–orbit shift and, unless the value is vertical, zero-point energy. A member may never have been made. Each ion has the lowest form that any start reached. Other isomers weren't searched for, and may lie lower. The check that follows covers only the members that are marked as within it. On 23 measured adiabatic ionisation energies of transition metals' compounds (small oxides, carbonyls, Cp compounds and three monofluorides), ωB97M-V is off by a mean of 0.22 eV (2.9%), which passes the limit of 5% that was set beforehand, as do its trends."], "members": [{"member": "ZrI", "note": "The doublet of ZrI lies too close to its quartet to be sure of its spin.", "ωB97M-V": 6.46, "PBE0-D3(BJ)": 6.51, "r²SCAN-D4": 6.55, "B2GP-PLYP-D3(BJ)": 6.35, "CCSD(T)": 6.37}, {"member": "ZrClI", "ωB97M-V": 7.12, "PBE0-D3(BJ)": 7.08, "r²SCAN-D4": 7.06, "B2GP-PLYP-D3(BJ)": 7.07, "CCSD(T)": 7.12}, {"member": "ZrCl2I", "ωB97M-V": 7.77, "PBE0-D3(BJ)": 7.64, "r²SCAN-D4": 7.61, "B2GP-PLYP-D3(BJ)": 7.61, "CCSD(T)": 7.7}, {"member": "ZrCl3I", "ωB97M-V": 9.78, "PBE0-D3(BJ)": 9.78, "r²SCAN-D4": 9.77, "B2GP-PLYP-D3(BJ)": 9.84, "CCSD(T)": 9.88}], "agreement": {"margin": 0.05, "all methods": {"on_each_member's_sign": {"agree": 4, "disagree": 0}, "on_each_pair's_order": {"agree": 6, "disagree": 0}}, "PBE0-D3(BJ) against ωB97M-V": {"on_each_member's_sign": {"agree": 4, "disagree": 0}, "on_each_pair's_order": {"agree": 6, "disagree": 0}, "mean_difference": -0.03, "mean_absolute_difference_as_percent_of_the_mean_size": 0.7, "mean_absolute_difference_in_changes_between_members_as_percent_of_their_mean_size": 5.5}, "r²SCAN-D4 against ωB97M-V": {"on_each_member's_sign": {"agree": 4, "disagree": 0}, "on_each_pair's_order": {"agree": 6, "disagree": 0}, "mean_difference": -0.035, "mean_absolute_difference_as_percent_of_the_mean_size": 1.0, "mean_absolute_difference_in_changes_between_members_as_percent_of_their_mean_size": 7.5}, "B2GP-PLYP-D3(BJ) against ωB97M-V": {"on_each_member's_sign": {"agree": 4, "disagree": 0}, "on_each_pair's_order": {"agree": 6, "disagree": 0}, "mean_difference": -0.065, "mean_absolute_difference_as_percent_of_the_mean_size": 1.2, "mean_absolute_difference_in_changes_between_members_as_percent_of_their_mean_size": 6.8}, "CCSD(T) against ωB97M-V": {"on_each_member's_sign": {"agree": 4, "disagree": 0}, "on_each_pair's_order": {"agree": 6, "disagree": 0}, "mean_difference": -0.015, "mean_absolute_difference_as_percent_of_the_mean_size": 0.8, "mean_absolute_difference_in_changes_between_members_as_percent_of_their_mean_size": 6.0}}}, {"quantity": "the adiabatic electron affinity, in eV", "methods_and_checks": ["Single points in PySCF, in a triple-zeta basis with diffuse functions (quadruple zeta for CCSD(T)), on ωB97X-D3(BJ) structures, with a shared spin–orbit shift and, unless the value is vertical, zero-point energy. A member may never have been made. Each ion has the lowest form that any start reached. Other isomers weren't searched for, and may lie lower. The check that follows covers only the members that are marked as within it. On 36 measured adiabatic electron affinities of transition metals' compounds (mostly oxides and carbonyls, with only two halides), ωB97M-V is off by a mean of 0.20 eV (9.8%), which passes the limit of 12% that was set beforehand, as do its trends."], "members": [{"member": "ZrI", "note": "The doublet of ZrI lies too close to its quartet to be sure of its spin. In the reference determinant of B2GP-PLYP-D3(BJ), ZrI⁻ is a mixture of spins (⟨S²⟩ is 2.24, against 2.00 for a pure triplet), which makes B2GP-PLYP-D3(BJ) less sure.", "ωB97M-V": 1.26, "PBE0-D3(BJ)": 1.05, "r²SCAN-D4": 1.0, "B2GP-PLYP-D3(BJ)": 1.18, "CCSD(T)": 1.41}, {"member": "ZrClI", "note": "The methods disagree on the spin of ZrClI⁻: the quartet is lower in PBE0-D3(BJ) and r²SCAN-D4, by up to 0.09 eV. The relaxed ZrClI⁻ is taken as the doublet in every method.", "ωB97M-V": 1.66, "PBE0-D3(BJ)": 1.35, "r²SCAN-D4": 1.42, "B2GP-PLYP-D3(BJ)": 1.53, "CCSD(T)": 1.66}, {"member": "ZrCl2I", "note": "The singlet of ZrCl2I⁻ lies too close to its triplet to be sure of its spin.", "ωB97M-V": 1.6, "PBE0-D3(BJ)": 1.57, "r²SCAN-D4": 1.54, "B2GP-PLYP-D3(BJ)": 1.46, "CCSD(T)": 1.52}, {"member": "ZrCl3I", "ωB97M-V": 1.87, "PBE0-D3(BJ)": 1.73, "r²SCAN-D4": 1.65, "B2GP-PLYP-D3(BJ)": 1.64, "CCSD(T)": 1.71}], "agreement": {"margin": 0.05, "all methods": {"on_each_member's_sign": {"agree": 4, "disagree": 0}, "on_each_pair's_order": {"agree": 4, "disagree": 1, "too_close_to_tell": 1}}, "PBE0-D3(BJ) against ωB97M-V": {"on_each_member's_sign": {"agree": 4, "disagree": 0}, "on_each_pair's_order": {"agree": 5, "disagree": 1}, "mean_difference": -0.172, "mean_absolute_difference_as_percent_of_the_mean_size": 10.8, "mean_absolute_difference_in_changes_between_members_as_percent_of_their_mean_size": 48.1}, "r²SCAN-D4 against ωB97M-V": {"on_each_member's_sign": {"agree": 4, "disagree": 0}, "on_each_pair's_order": {"agree": 5, "disagree": 1}, "mean_difference": -0.195, "mean_absolute_difference_as_percent_of_the_mean_size": 12.2, "mean_absolute_difference_in_changes_between_members_as_percent_of_their_mean_size": 32.8}, "B2GP-PLYP-D3(BJ) against ωB97M-V": {"on_each_member's_sign": {"agree": 4, "disagree": 0}, "on_each_pair's_order": {"agree": 6, "disagree": 0}, "mean_difference": -0.145, "mean_absolute_difference_as_percent_of_the_mean_size": 9.1, "mean_absolute_difference_in_changes_between_members_as_percent_of_their_mean_size": 24.3}, "CCSD(T) against ωB97M-V": {"on_each_member's_sign": {"agree": 4, "disagree": 0}, "on_each_pair's_order": {"agree": 5, "disagree": 0, "too_close_to_tell": 1}, "mean_difference": -0.0225, "mean_absolute_difference_as_percent_of_the_mean_size": 6.1, "mean_absolute_difference_in_changes_between_members_as_percent_of_their_mean_size": 53.4}}}, {"quantity": "the peak of the total cross section for ionisation by electrons, in Å²", "methods_and_checks": ["The binary-encounter-Bethe (BEB) model, on PySCF's Hartree–Fock orbitals with its threshold moved to DFT's ionisation energy, or on G₀W₀'s levels from ωB97X-D3(BJ). Both have core potentials beyond Ne. On 1 measured peak cross section of a transition metal's compound, BEB on Hartree–Fock's levels is off by 0.30 Å² (2.0%), but that is too few to judge."], "members": [{"member": "ZrI", "note": "The doublet of ZrI lies too close to its quartet to be sure of its spin.", "BEB on Hartree–Fock's levels": 13.0, "BEB on G₀W₀'s levels": 13.4}, {"member": "ZrClI", "BEB on Hartree–Fock's levels": 13.3, "BEB on G₀W₀'s levels": 14.7}, {"member": "ZrCl2I", "BEB on Hartree–Fock's levels": 15.2, "BEB on G₀W₀'s levels": 16.8}, {"member": "ZrCl3I", "BEB on Hartree–Fock's levels": 17.4, "BEB on G₀W₀'s levels": 19.4}], "agreement": {"BEB on G₀W₀'s levels against BEB on Hartree–Fock's levels": {"on_each_member's_sign": {"agree": 4, "disagree": 0}, "on_each_pair's_order": {"agree": 6, "disagree": 0}, "mean_difference": 1.35, "mean_absolute_difference_as_percent_of_the_mean_size": 9.2, "mean_absolute_difference_in_changes_between_members_as_percent_of_their_mean_size": 33.1}}}, {"quantity": "the mean static electronic polarisability, in Å³", "methods_and_checks": ["ωB97M-V without its VV10 term, in PySCF, with all electrons in x2c-TZVPPall and diffuse functions. The polarisability is the electronic part alone, from the dipole in small static fields. The check that follows covers only the members that are marked as within it. On 16 measured polarisabilities (of hydrides, halides, three metallocenes and OsO4), ωB97M-V is off by a mean of 0.31 Å³ (3.6%), which passes the limit of 6% that was set beforehand, as do its trends."], "members": [{"member": "ZrI", "note": "The doublet of ZrI lies too close to its quartet to be sure of its spin.", "ωB97M-V": 20.6}, {"member": "ZrClI", "ωB97M-V": 16.5}, {"member": "ZrCl2I", "ωB97M-V": 15.8}, {"member": "ZrCl3I", "ωB97M-V": 17.5}]}]}